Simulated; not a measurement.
{"formula": "SrF2", "space_group": "Fm-3m", "property": "the band gap as a Kohn–Sham gap plus an explicit derivative discontinuity", "method": {"name": "the GLLB-SC potential, starting from the crystal as relaxed in r²SCAN", "program": "GPAW 26.7.0", "run_in": "GLLB-SC", "in_general": "Kuisma and colleagues' potential (2010) models exact exchange, and jumps when an electron is added. It runs self-consistently on the ground state's structure, in any antiferromagnetic order, without spin–orbit coupling. Against measured gaps (Tran and Blaha's list, 2017), at measured cells, ours err by 0.35 eV without bias for 29 common s–p semiconductors. They average 0.8 eV too high for 19 wide-gap insulators, and 0.9 too low for four copper(I) compounds. GPAW gives the levels and the discontinuity, and our own scripts find the band edges. Any check in JDFTx uses pseudopotentials from an atomic solver of our own, since it can't read GPAW's files."}, "values": {"band_gap_in_GLLB-SC_in_eV": 12.88, "excess_of_the_least_direct_gap_over_the_band_gap_in_GLLB-SC_in_eV": 0.04}, "structure": {"cell": {"a": 5.791}, "sites": [["Sr", "4a", 0, 0, 0], ["F", "8c", 0.25, 0.25, 0.25]], "relaxed_in": "r²SCAN", "starting_structure": "a measured one from the Crystallography Open Database"}, "notes_on_the_results": {"notes": ["Band gap in GLLB-SC, by GPAW, on the structure that r²SCAN gave: 12.88 eV, indirect, from X to Γ. The least direct gap is 12.92 eV, at Γ.", "The Kohn–Sham levels lie 9.17 eV apart, and the derivative discontinuity raises the empty ones by 3.71 eV.", "Band gap in r²SCAN itself, by our DFT code in the ground state: 7.60 eV, indirect, from X to Γ."]}, "run_times": {"this_calculation": ["GPAW, GLLB-SC ground state and band-edge search (3 atoms, 6×6×6 k-mesh): 13 s on 16 vCPUs (AMD EPYC)."]}}